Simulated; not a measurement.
{"formula": "Hg2PaBr5", "space_group": "I4/mmm", "property": "band gap", "method": {"name": "HSE06, without phonons or spin–orbit coupling", "program": "dft", "known_error": "In our tests HSE06 left no gap in two magnets that are measured to have one of about 1 eV or more."}, "notes": ["The calculation keeps the crystal's symmetry, so it could miss a gap that needs orbitals or charges to order, or atoms to pair.", "The remaining notes are on the crystal's structure and ground state.", "Few compounds of Pa have been made, so a missing competing phase is likelier than usual.", "A partly filled 5f shell has several states in r²SCAN, and a calculation can end in one that is up to 0.1 eV per atom above the lowest, with another gap and another ranking of the magnetic orders.", "r²SCAN+rVV10 can give a metal moments that are too large, or that the real one lacks, and can choose the wrong order."], "caution": "Some of these results are doubtful; see the notes after them.", "structure": {"cell": {"a": 10.131, "c": 5.717}, "sites": [["Hg", "4d", 0, 0.5, 0.25], ["Pa", "2a", 0, 0, 0], ["Br", "2b", 0, 0, 0.5], ["Br", "8h", 0.1872, 0.1872, 0]], "relaxed_in": "r²SCAN+rVV10", "starting_structure": "a calculated one from the Alexandria database"}, "values": {"band_gap_eV": 0.0, "sizes_of_the_largest_moments_within_atomic_spheres_μB": {"Pa": 0.92}}, "ground_state": {"method": "r²SCAN+rVV10", "program": "dft", "energy_above_hull_meV_per_atom": 94, "band_gap_eV": 0.0, "band_gap_with_spin_orbit_eV": 0.0, "magnetic_order": "antiferromagnetic", "kind_of_order_is_decided_in_this_method": false}, "notes_on_the_results": {"notes": ["HSE06's run for the gap ends with other moments than the ground state's: the net moment per formula unit goes from 0.00 to 0.40 μB.", "The remaining notes are on the crystal's structure and ground state.", "The ground state's moments on protactinium are the spins alone, without the orbital moments that spin–orbit coupling brings. The real moments on protactinium, and their order, may be quite different, or they may vanish.", "The magnetic order is undecided, since the lowest states are too close to rank with confidence.", "r²SCAN puts the filled 5f levels of protactinium too high and the empty ones too low, which can close a gap. Such salts are usually insulators, so the real crystal may well have a gap.", "Spin–orbit coupling takes the ground state's largest spin moment from 0.44 to 0.29 μB."]}, "run_times": {"this_property": ["HSE06 single point with band energies, 2 runs (16 atoms, 32 k-points, bands at 6 k-points, spin-polarised): 17 to 78 min each on 32 vCPUs (Intel Xeon).", "PBEsol+U single point, 3 runs (16 atoms, 9 k-points, spin-polarised): 37 s to 8.3 min each on 4 vCPUs (Intel Xeon), summing to 9.6 min.", "PBEsol+U single point (16 atoms, 9 k-points, spin-polarised): 17 s on 16 vCPUs (Intel Xeon).", "PBEsol+U search for the lowest filling of the orbitals (16 atoms, 9 k-points, spin-polarised, light settings): 7.9 min on 4 vCPUs (Intel Xeon).", "Together these used 52 vCPU-hours."]}}